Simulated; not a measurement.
{"formula": "La2Ru2B2C", "space_group": "C2/m", "property": "orbital make-up of the electronic states", "method": {"name": "r²SCAN, with Löwdin's projections of the states", "program": "our DFT code", "known_error": "In our tests on 61 crystals, our DFT code and VASP agreed within 0.05 eV on a centre and 1 point on a share nine times in ten, but another choice of orbitals often changes a share by 10 to 60% of itself, and typically moves a centre by 0.1 eV, or by 0.3 for an early metal's d and 0.7 for a metal's p."}, "notes": ["Our DFT code projects the states on free atoms' orbitals, made orthogonal by Löwdin's method, and our own script averages over energy, so counts and shares are approximate.", "A shell's centre is the mean energy of the middle 80% of its filled states, over all its element's atoms, and its marks are the means around their 10% and 90% points. Its count includes its share of the bonds, so a formally empty shell has one too.", "Energies are from the Fermi level, and states are counted down to −12 eV, or −17 for La 5d, B 2p and C 2p. A shell may have gaps between its marks, so its centre is a mean and needn't be a level. Weight in a distant band can pull a mark far out, and the centre too.", "Densities of states are of both spins, and are converged to about 5%, except beside narrow peaks and in dips. Those at the Fermi level are averaged over about 0.1 eV, so beside a steep edge they take in its tail.", "The rest of the states lies in shells that aren't named, such as most elements' outer s, or in no orbital, as between the atoms. Most metals' empty p shells aren't projected on, so their neighbours' counts and shares take in part of that weight.", "The d shell of La is wide enough to take in part of the neighbours' states, so its weight in the filled states and at the Fermi level can be too high.", "The f shell of La is empty in the free atom, so its count is mixed in from other states, and its weight in the filled states and at the Fermi level depends much on the projection."], "values": {"filled_shells": {"La 5d": {"electrons_per_atom": 2.0, "centre_eV": -2.53, "lower_mark_eV": null, "upper_mark_eV": -0.3}, "La 4f": {"electrons_per_atom": 0.2, "centre_eV": -1.96, "lower_mark_eV": -5.9, "upper_mark_eV": -0.2}, "Ru 4d": {"electrons_per_atom": 7.1, "centre_eV": -3.27, "lower_mark_eV": -6.1, "upper_mark_eV": -0.9}, "B 2p": {"electrons_per_atom": 2.3, "centre_eV": -2.78, "lower_mark_eV": -4.8, "upper_mark_eV": -0.7}, "C 2p": {"electrons_per_atom": 3.0, "centre_eV": -4.01, "lower_mark_eV": -5.3, "upper_mark_eV": -1.4}}, "states_at_the_fermi_level_per_eV_per_atom": 0.45, "mean_states_per_eV_per_atom_in_ranges_from_the_fermi_level": {"−1.5 to 0 eV": 0.56, "−0.3 to 0 eV": 0.59, "0 to 0.3 eV": 0.4, "0 to 1.5 eV": 0.51}, "shares_at_the_fermi_level_percent": {"La 5d": 39, "Ru 4d": 31, "B 2p": 14, "C 2p": 5, "La 4f": 4, "the rest": 7}, "states_at_the_fermi_level_per_eV_per_atom_of_its_element": {"La 5d": 0.61, "La 4f": 0.069, "Ru 4d": 0.49, "B 2p": 0.23, "C 2p": 0.15}}, "structure": {"cell": {"a": 11.025, "b": 3.804, "c": 6.933, "beta": 125.55}, "sites": [["La", "4i", 0.4367, 0, 0.6786], ["Ru", "4i", 0.1986, 0, 0.0888], ["B", "4i", 0.2058, 0, 0.7828], ["C", "2a", 0, 0, 0]], "relaxed_in": "r²SCAN", "starting_structure": "a calculated one from the Alexandria database"}, "ground_state": {"method": "r²SCAN", "program": "our DFT code", "energy_above_hull_meV_per_atom": 52, "magnetic_order": "none"}, "notes_on_the_results": {"notes": ["Part of La 5d lies far down, among the s bands, which pull its lower mark down to −7.7 eV, so that isn't given as a value.", "Within 1.5 eV of the Fermi level the density of states, per eV and atom and averaged over about 0.1 eV, is highest (0.79) at +1.15 eV. Within 1.5 eV of the Fermi level it is lowest (0.32) at +0.70 eV."]}, "run_times": {"this_property": ["Our DFT code, r²SCAN single point with density of states (7 atoms, 11×11×11 k-mesh, 20×20×20 k-mesh for the density of states): 68 s on 16 vCPUs (AMD EPYC)."]}}